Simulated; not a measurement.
{"series": "The hop of an interstitial Ag in crystals with a gap, at the charge 0", "what_changes": "the host", "about": "These values are gathered from the members' own records, and the series may have further members that aren't given here. A pair of members is compared in the methods that have both. The methods disagree on it if two put it in opposite orders, each by more than any stated margin, and it's otherwise too close to tell if one is within that margin. Signs are counted likewise. A percentage is null where the mean size is within the margin. Agreement between methods doesn't show that they're right.", "quantities": [{"quantity": "the migration volume, in Å³", "methods_and_checks": ["Plane-wave PAW DFT, from supercells' stresses, with each method on its own lattice. This kind missed its check against measurements. The main methods missed five measured migration volumes, all small, by 93% of their mean size on average. Only one was in a host with a gap, germanium, where r²SCAN has the right sign but over twice the size. No saddle's anisotropy was checked. A migration volume can depend on the supercell's size, mostly in oxides and Ge. In r²SCAN a larger supercell changed 13 of 77 migration volumes by over 10% and 0.5 Å³, with a median of 19% among those. Ten of them were among the 32 in oxides, and two among the five in Ge."], "members": [{"member": "diamond", "note": "By the search, a change of spin on the way could lower the barrier. In its lowest form the added Ag has taken a site of C, and the lattice nearby has made room for the C that it ousted."}, {"member": "fluorite-type CaF2", "r²SCAN": -0.1}, {"member": "orthorhombic Si2N2O"}, {"member": "polar orthorhombic HfO2"}, {"member": "wurtzite BeO", "note": "In its lowest form the added Ag has taken a site of Be, and the lattice nearby has made room for the Be that it ousted."}, {"member": "zinc-blende BN", "note": "In its lowest form the added Ag has taken a site of B, and the lattice nearby has made room for the B that it ousted.", "r²SCAN": 0.1, "HSE06": 0.0, "PBEsol": 0.2}, {"member": "zircon-type HfSiO4"}, {"member": "β-Si3N4", "r²SCAN": 0.0, "HSE06": 0.0, "PBEsol": 0.0}]}]}